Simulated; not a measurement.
{"film": "amorphous In–Ga–Zn oxide (In:Ga:Zn = 3:2:1)", "defect": "one H in an oxygen vacancy", "method": "Plane-wave PAW DFT in VASP 6.6.1, with the potentials In_d, Ga_d_GW, Zn, O and H, at 450 eV, in a periodic amorphous cell of about 72 metal atoms, made self-consistent at the one k-point (¼, ¼, ¼). Each run begins with a rough one in PBEsol, which in a charged cell gives a BRMIX warning, as it starts from neutral atoms. Every run is a single point at a structure that r²SCAN relaxed in our DFT code, in a cell that a learned potential had quenched. A defect's structure is a minimum from a search about one site. It needn't be the lowest there, nor its charge the stable one. The cell has one defect for about 100 O, and a uniform background cancels any charge. Its O are matched to the perfect film's by the least movement, which also names any vacant site, and a distance from the defect is from the nearest of that site and its H. r²SCAN and LAK are meta-GGAs, and HSE06 is a screened hybrid. A quadrupole coupling, as NMR sees it, is C_Q = eQV_zz/h, where V_zz is the largest principal value in size of the electric field gradient at the nucleus, with the atoms at rest and no spin. η is that tensor's asymmetry, from 0 to 1, and near 1 the sign of C_Q means little. Q is 2.85783 for ²H, −25.58 for ¹⁷O, 772 for ¹¹⁵In, 107 for ⁷¹Ga and 122 for ⁶⁷Zn, in mb (Pyykkö, Mol. Phys. 116, 1328, 2018), the last good to 8%. The cores are frozen, so their polarisation is left out. The atoms described are any H, any hydroxyl's O, the nearest metal to any H on metal and, where electrons are trapped, the nearby metal or pair of metals whose spheres gain most s electrons in r²SCAN. Beside an H, those must also match the metals that hold the electrons in our DFT code. If that leaves no O or no metal, the most changed one is added, which is that within 4 Å whose 1s level the defect moves most, up or down. In, Ga and Zn count as bonded to O within 2.65, 2.35 and 2.5 Å, and to H within 2.45, 2.2 and 2.25, and H to O within 1.3.", "film's_making": "The film is modelled by 8 cubic, periodic and stoichiometric cells of 174 atoms, with no surface and no hydrogen of their own. A learned potential cooled each from a melt, at 10 K/ps from 1,900 to 700 K, at no pressure. r²SCAN relaxed the cells to zero pressure, though a cube keeps a shear stress of about 1 GPa, and aged them: it put a vacancy (neutral, and +2) or a proton at each O, or a hydride beside each metal atom, relaxed, undid that and relaxed again, and kept any form that was over 0.04 eV lower with no O–O or metal–metal bond. A wider search can still find lower ones. A sputtered or ALD film isn't made so, and its structure may differ.", "known_errors": "Against PySCF's r²SCAN with all electrons in 11 small molecules, the gradients at In, Ga and Zn were on average 10 to 12% too small with the usual potentials, and 2 to 4% with semicore ones, which free the next s and p shells. With either they were about 4% too small at O, and 3% too large at H. In four cells of amorphous InGaZnO₄, semicore potentials raised In's by 10%, Ga's by 9% and Zn's by 4%. No value here is corrected for that. In five defects' cells with the usual potentials, a cutoff of 600 eV or four k-points moved an element's in r²SCAN by under 1% on average. No larger cell was tried, and no second code has repeated a film.", "lab_check": "Against seven measured couplings of Zn, Ga and O in crystalline oxides and hydroxides, r²SCAN's median miss was 20%, which misses our bar of 15%, LAK's 20% and HSE06's 18%. r²SCAN's were 20 to 26% too small at three Ga, 43% at the one Zn, and up to 17% too large at three O. With semicore potentials, which we tried afterwards, its median miss was 18%. We found none at In or H, or in a film.", "series": "Quadrupole couplings: single H atoms in oxygen vacancies in amorphous In–Ga–Zn oxide (In:Ga:Zn = 3:2:1)", "cell": {"name": "cell 8, site 85", "atoms_with_no_defect": "In36 Ga24 Zn12 O102", "side_Å": 13.08, "film's_density_g/cm³": 6.15}, "charge": "−1", "hydrogen_is": "H on metal", "metals_about_the_vacant_site_in_the_perfect_film": "In4", "atoms_within_4_Å_of_the_defect_or_described_below,_by_their_numbers_in_this_cell,_xyz_in_Å": "the vacant site: -0.23 -0.03 0.20; H 173: 0.00 0.00 0.00; In 34: 0.29 1.70 0.63; In 1: 1.19 -1.54 -0.14; In 20: -1.97 -1.36 1.06; O 152: 1.73 0.15 -1.84; O 124: -0.65 -2.60 -0.17; In 3: -0.15 0.72 -2.59; O 94: 0.54 0.97 2.61; O 156: -0.15 2.47 -1.36; O 161: 1.08 -1.87 2.07; O 99: 2.92 -0.52 0.58; O 138: -0.78 -1.24 -2.71; O 101: -2.86 1.41 -0.75; O 76: -1.36 2.82 1.36; O 146: 2.23 2.44 0.49; Ga 51: -3.02 1.86 1.06; In 28: 3.43 1.07 -0.71; In 29: 2.10 -0.32 3.17; O 111: 1.73 -2.98 -1.61; O 97: -2.88 1.02 2.73; O 134: -3.60 -1.81 -0.32", "about_this_form": ["A wider search in r²SCAN has since found a lower form at this site and charge.", "In r²SCAN this form's highest filled level lies over the conduction edge or within 0.3 eV of it, so in a larger cell the band may take its electrons.", "Its H is bonded as at charge +1, and metals nearby trap the two further electrons. Except in Ga-rich films with no In, such forms nearly always lie over their site's form at +1 in HSE06, even with the Fermi level at the conduction edge."], "nuclei": [{"nucleus": "²H of atom 173", "is": "an H on metal", "neighbours_(and_how_many_O_each_metal_has)": "In at 1.84 Å (4 O), In at 1.95 Å (5 O); nearest O at 2.53 and 2.68 Å", "C_Q_MHz": {"r²SCAN": 0.057, "LAK": 0.059, "HSE06": 0.059}, "η": {"r²SCAN": 0.21, "LAK": 0.2, "HSE06": 0.22}}, {"nucleus": "¹⁷O of atom 97", "is": "the most changed O within 4 Å", "neighbours_(and_how_many_O_each_metal_has)": "Ga at 1.88 Å (4 O), Zn at 1.95 Å (4 O), In at 2.24 Å (5 O)", "from_the_defect_Å": 3.81, "in_the_perfect_film": "Ga at 1.92 Å (4 O), Zn at 1.97 Å (4 O), In at 2.17 Å (6 O)", "moved_from_there_Å": 0.94, "in_the_perfect_film_in_r²SCAN": {"C_Q_MHz": 3.99, "η": 0.63}, "C_Q_MHz": {"r²SCAN": 5.65, "LAK": 5.44, "HSE06": 6.28}, "η": {"r²SCAN": 0.7, "LAK": 0.7, "HSE06": 0.63}}, {"nucleus": "¹¹⁵In of atom 34", "is": "the nearest metal to an H on metal", "neighbours": "O at 2.08, 2.11, 2.13 and 2.18 Å; H at 1.84 Å; nearest metal Zn at 3.27 Å", "from_the_defect_Å": 1.84, "in_the_perfect_film": "O at 2.05, 2.08, 2.10, 2.11 and 2.26 Å; nearest metal In at 3.12 Å", "moved_from_there_Å": 0.29, "in_the_perfect_film_in_r²SCAN": {"C_Q_MHz": -140, "η": 0.74}, "C_Q_MHz": {"r²SCAN": -56, "LAK": -53, "HSE06": -62}, "η": {"r²SCAN": 0.52, "LAK": 0.49, "HSE06": 0.47}}, {"nucleus": "¹¹⁵In of atom 20", "is": "a metal with a share of the trapped electrons", "neighbours": "O at 2.18, 2.19 and 2.36 Å; nearest metal Zn at 3.01 Å", "from_the_defect_Å": 2.35, "in_the_perfect_film": "O at 2.10, 2.15, 2.15, 2.17, 2.36 and 2.36 Å; nearest metal Ga at 3.00 Å", "moved_from_there_Å": 0.44, "s_electrons_gained_in_r²SCAN": 0.34, "in_the_perfect_film_in_r²SCAN": {"C_Q_MHz": 243, "η": 0.16}, "C_Q_MHz": {"r²SCAN": -283, "LAK": -303, "HSE06": -304}, "η": {"r²SCAN": 0.63, "LAK": 0.58, "HSE06": 0.6}}], "other_atoms_within_4_Å": {"columns": "the atom (and its neighbours), its distance from the defect in Å, C_Q in MHz in the perfect film in r²SCAN, the same here in r²SCAN, LAK and HSE06, and η here in r²SCAN", "rows": ["In 1 (5 O and 1 H, was 6 O) 1.95 208 235 233 246 0.58", "O 152 (In4) 2.53 3.08 2.52 2.24 2.76 0.78", "O 124 (In3Zn) 2.63 2.83 3.78 3.48 3.97 0.71", "In 3 (5 O, was 6 O) 2.70 273 431 427 451 0.12", "O 94 (In3) 2.72 6.18 6.25 5.78 6.57 0.21", "O 156 (In3) 2.82 -5.15 4.24 3.91 4.48 0.42", "O 161 (In2Ga) 2.93 5.22 5.35 5.04 5.63 0.23", "O 99 (In2Ga, was In3Ga) 3.02 -1.97 2.70 2.43 2.91 0.70", "O 138 (In2Ga) 3.08 4.58 4.98 4.53 5.32 0.30", "O 101 (In2Ga, was In3Ga) 3.14 -2.97 4.64 4.36 4.91 0.52", "O 76 (InGa2) 3.27 4.14 3.73 3.52 3.87 0.54", "O 146 (In3Zn) 3.34 -1.11 1.05 0.89 1.20 0.54", "Ga 51 (4 O) 3.48 19.0 21.8 22.1 22.7 0.74", "In 28 (5 O) 3.67 282 260 257 277 0.58", "In 29 (5 O, was 6 O) 3.79 260 304 302 320 0.21", "O 111 (In4) 3.80 2.90 3.20 2.88 3.50 0.75", "O 134 (In3Zn) 3.85 2.40 3.37 3.06 3.57 0.38"]}, "run_times": ["r²SCAN ground state, with core levels and field gradients, in VASP, 2 runs (174 atoms): 540 to 703 s each on 16 vCPUs (AMD EPYC, Intel Xeon).", "LAK ground state, with core levels and field gradients, in VASP (174 atoms): 787 s on 16 vCPUs (Intel Xeon).", "HSE06 ground state, with core levels and field gradients, in VASP (174 atoms): 3,574 s on 16 vCPUs (Intel Xeon)."]}